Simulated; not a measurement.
{"material": "amorphous SiO₂/largely crystalline HfO₂ with an oxide layer of 75% La and 25% Sn", "family": "dipole layers between amorphous silica and largely crystalline hafnia", "design": {"dopant": "Sn", "codopant": "La", "share": 75}, "added_cations_1e14_per_cm2": {"La": 5.44, "Sn": 1.81}, "method": "Learned potentials made this structure. NEP89 quenched the two films, and PET-MAD relaxed them, and then, with every mass set to 25 u, melted the middle of the stack at 5000 K, held it at 3200 K for 4.5 ps, cooled it to 1400 K in 9 ps and then to 100 K, and relaxed it. r²SCAN at 500 eV (PAW, Γ point, dipole correction) then relaxed it for up to 12 steps, towards 0.12 eV/Å. Atoms tagged 0 stayed where the potentials put them, and those tagged 2 moved as one body. The undoped stacks' and crystalline oxides' values were calculated beforehand in the DFT code, with the same PAW files. A threshold shift is the vacuum step of a blank, which is the same stack with a layer of HfO₂, less this stack's.", "check_against_measurements": "This method missed its check: for six elements, differences between mean shifts were 0.32 V off, where 0.25 was allowed and predicting no change gives 0.44. That supports a large change's direction, and not its size. The other quantities are unchecked. No measured shift was compared for Sn.", "limits": "There is no silicon channel, gate metal or fixed charge, and the layer was put at the interface by hand. The potentials have no explicit long-range electrostatics. PET-MAD's energies favour large dipoles more than r²SCAN's do, so it probably exaggerates differences between layers. The slab's free faces can set its gap. The melt's height is fixed by an assumed volume for each oxide, which the added thickness mostly repeats.", "note": "This is one small glass. Its step scatters from glass to glass by 0.6 to 1.2 V, depending on the layer, so only the mean of many is a prediction. A state's shares are as the DFT code divides it among the atoms, and another division would give other shares.", "zero_of_the_shifts": "The blank only adds HfO₂ to HfO₂, which should shift nothing, yet its vacuum step lies 0.26 ± 0.05 V from that of the stack with no layer, for an unknown cause. So the zero of these shifts is unsure by about that much, and those from the blank were mostly more negative than the measured ones.", "threshold_shift_of_all_cells_V": {"mean": -0.511, "standard_error": 0.065, "cells": 123, "mean_from_the_stack_with_no_layer": -0.237}, "r2SCAN": {"vacuum_step_hafnia_less_silica_eV": -2.016, "slab_gap_eV": 4.166, "highest_filled_state_shares": {"Si": 0.01, "O": 0.95, "Hf": 0.02, "La": 0.01, "Sn": 0.0}, "lowest_empty_state_shares": {"Si": 0.05, "O": 0.54, "Hf": 0.04, "La": 0.13, "Sn": 0.24}, "threshold_shift_V": 0.084, "largest_force_left_eV_per_angstrom": 0.12, "dopants": {"La": {"effective_coordination_number": 5.71, "oxygen_bond_angstrom": 2.422, "share_of_its_oxygens_on_Si": 0.7, "share_of_its_oxygens_on_Hf": 0.41}, "Sn": {"effective_coordination_number": 4.87, "oxygen_bond_angstrom": 2.002, "share_of_its_oxygens_on_Si": 0.6, "share_of_its_oxygens_on_Hf": 0.3}}, "Si_O_Si_bridges": 37, "oxygens_on_one_Si": 22, "O_O_bonds": 0}, "structure_from_the_learned_potentials": {"cell_angstrom": [10.5, 10.5, 29.0], "elements": "Si O O O O Si Si O O O Si O Si O O Si Si O Si Si O O O O O O O Si O O Si O O O O O O O Si O Si Si O O Si O Si O O O O Si O O O O Si O O O Si O O Si O O Si O O Si Si Si O Hf Hf O O O O O O O O Hf O Hf O O O O O Hf O Hf O Hf O O O O O Hf Hf O O Hf Hf O O O O O Hf Hf O O O O Hf Hf O O O O Hf Hf O O O O Hf Hf O O Hf Hf O Hf Hf O O O Hf O La O O La La Sn O O La O O O La O O La O O O Sn O", "tags": "000001011011011100101010101100101100001101100101011011011110000110100100221222121111112221212121122121112212111222111122122112111222222112212211111111111111111111111", "positions_angstrom": [[2.89, 8.423, 5.642], [7.888, 6.806, 5.99], [8.286, 2.009, 6.968], [9.665, 8.575, 5.494], [4.387, 8.602, 5.067], [9.474, 9.132, 16.865], [6.776, 9.222, 8.523], [4.173, 3.458, 9.569], [5.087, 1.713, 13.263], [8.072, 8.752, 7.66], [9.436, 0.494, 12.347], [9.521, 4.556, 10.468], [1.938, 3.24, 6.709], [7.08, 10.394, 9.536], [9.272, 7.22, 13.244], [8.848, 5.838, 9.801], [1.843, 8.073, 8.183], [3.144, 2.26, 6.229], [9.724, 7.942, 11.872], [1.388, 6.0, 6.184], [6.153, 2.138, 10.449], [4.971, 0.527, 5.477], [2.868, 6.168, 13.18], [1.742, 9.541, 5.285], [6.972, 3.73, 13.38], [8.966, 5.626, 8.178], [9.429, 7.244, 10.427], [0.839, 10.409, 14.799], [0.643, 9.047, 7.642], [0.4, 2.81, 6.405], [0.564, 1.274, 9.945], [2.182, 4.626, 5.946], [4.703, 6.319, 11.104], [1.533, 0.919, 15.882], [7.006, 9.18, 5.232], [5.868, 2.868, 5.921], [1.496, 6.551, 7.715], [10.315, 5.756, 5.886], [3.608, 5.413, 11.945], [6.138, 8.008, 9.495], [8.16, 8.385, 6.065], [0.181, 4.074, 16.138], [0.074, 0.57, 13.515], [10.125, 0.452, 6.014], [8.85, 5.644, 6.555], [1.727, 2.324, 10.387], [0.329, 9.528, 6.104], [2.336, 7.961, 9.695], [4.987, 1.571, 7.98], [4.469, 4.179, 12.587], [2.018, 9.432, 14.28], [9.874, 1.693, 6.986], [9.887, 1.486, 11.089], [1.153, 10.327, 10.24], [2.157, 7.042, 5.207], [9.157, 9.48, 11.828], [6.157, 7.001, 10.775], [7.258, 5.807, 10.382], [0.85, 8.077, 12.136], [5.635, 9.435, 7.397], [4.702, 1.822, 6.388], [6.578, 3.609, 8.283], [3.113, 8.473, 7.259], [5.374, 3.273, 13.578], [6.099, 9.666, 14.903], [1.97, 3.516, 8.294], [2.581, 3.578, 9.789], [10.328, 1.296, 8.471], [8.047, 4.34, 6.091], [5.48, 2.657, 9.09], [7.188, 3.207, 6.813], [5.518, 9.542, 5.783], [3.425, 2.082, 22.106], [10.424, 0.612, 23.499], [1.585, 7.405, 18.406], [6.92, 2.081, 22.11], [5.17, 4.569, 23.876], [5.176, 7.01, 23.926], [5.114, 0.566, 20.085], [5.176, 9.818, 23.872], [0.216, 1.156, 18.658], [3.867, 9.808, 12.091], [8.634, 0.802, 20.072], [3.527, 9.739, 19.833], [6.334, 9.33, 18.058], [0.126, 4.667, 19.82], [10.422, 4.61, 21.919], [10.419, 7.333, 22.113], [10.43, 9.861, 21.914], [9.005, 3.458, 20.085], [1.677, 9.816, 23.87], [6.687, 0.229, 16.524], [3.422, 4.61, 21.92], [3.416, 4.547, 19.795], [10.423, 2.084, 22.112], [5.369, 7.493, 18.181], [1.579, 8.93, 20.196], [3.423, 7.331, 22.116], [8.671, 4.569, 23.874], [0.125, 3.526, 17.805], [6.927, 7.329, 22.107], [1.72, 2.053, 17.593], [8.445, 5.95, 17.401], [1.831, 5.96, 19.791], [1.677, 1.757, 23.922], [3.426, 0.611, 23.497], [4.845, 1.925, 18.651], [8.669, 7.014, 23.933], [4.822, 1.01, 16.737], [10.234, 5.607, 16.006], [7.514, 5.554, 15.54], [3.429, 9.856, 21.915], [6.923, 5.863, 23.503], [8.671, 3.199, 22.401], [4.979, 3.322, 20.163], [2.014, 6.817, 16.594], [3.357, 8.441, 18.326], [8.067, 3.861, 17.44], [6.922, 0.614, 23.501], [8.672, 8.449, 22.398], [8.624, 8.795, 20.212], [1.67, 4.566, 23.874], [8.677, 9.822, 23.866], [5.207, 8.537, 20.251], [8.829, 2.215, 18.554], [1.672, 8.447, 22.398], [0.081, 8.847, 18.045], [2.969, 0.876, 18.73], [8.691, 10.462, 17.304], [5.171, 1.762, 23.929], [5.172, 3.201, 22.401], [5.176, 8.447, 22.4], [1.667, 7.008, 23.928], [6.923, 9.859, 21.918], [10.418, 5.862, 23.504], [6.95, 10.121, 19.833], [1.689, 3.404, 20.201], [1.674, 3.199, 22.399], [3.42, 5.861, 23.506], [10.058, 6.196, 18.665], [8.671, 1.762, 23.928], [6.924, 4.607, 21.919], [10.199, 9.981, 19.839], [7.396, 1.712, 15.547], [7.992, 3.197, 11.328], [1.745, 3.683, 15.964], [6.857, 1.476, 18.418], [4.01, 0.206, 14.602], [6.98, 7.473, 14.455], [7.688, 3.596, 15.364], [5.2, 3.664, 15.15], [7.006, 6.49, 18.552], [6.188, 10.406, 11.596], [7.997, 1.112, 12.652], [2.508, 4.805, 10.862], [5.212, 7.106, 16.233], [3.779, 5.178, 16.213], [3.365, 3.329, 18.035], [4.198, 5.827, 18.505], [1.012, 7.069, 14.41], [9.69, 3.216, 15.197], [10.288, 9.353, 15.467], [8.515, 7.89, 16.512], [2.287, 9.109, 11.252], [6.558, 7.868, 12.094]]}, "structure_after_r2SCAN": {"cell_angstrom": [10.5, 10.5, 29.0], "elements": "Si O O O O Si Si O O O Si O Si O O Si Si O Si Si O O O O O O O Si O O Si O O O O O O O Si O Si Si O O Si O Si O O O O Si O O O O Si O O O Si O O Si O O Si O O Si Si Si O Hf Hf O O O O O O O O Hf O Hf O O O O O Hf O Hf O Hf O O O O O Hf Hf O O Hf Hf O O O O O Hf Hf O O O O Hf Hf O O O O Hf Hf O O O O Hf Hf O O Hf Hf O Hf Hf O O O Hf O La O O La La Sn O O La O O O La O O La O O O Sn O", "tags": "000001011011011100101010101100101100001101100101011011011110000110100100221222121111112221212121122121112212111222111122122112111222222112212211111111111111111111111", "positions_angstrom": [[2.89, 8.423, 5.642], [7.888, 6.806, 5.99], [8.286, 2.009, 6.968], [9.665, 8.575, 5.494], [4.387, 8.602, 5.067], [9.381, 8.938, 16.471], [6.776, 9.222, 8.523], [4.165, 3.496, 9.569], [4.826, 1.707, 13.038], [8.072, 8.752, 7.66], [9.292, 0.6, 12.219], [9.528, 4.818, 10.568], [1.938, 3.24, 6.709], [7.103, 10.365, 9.547], [8.995, 7.188, 12.979], [8.755, 5.94, 9.751], [1.843, 8.073, 8.183], [3.144, 2.26, 6.229], [9.476, 8.01, 11.674], [1.388, 6.0, 6.184], [6.105, 2.131, 10.419], [4.971, 0.527, 5.477], [2.716, 6.383, 12.945], [1.742, 9.541, 5.285], [6.758, 3.701, 13.06], [8.966, 5.626, 8.178], [9.095, 7.468, 10.2], [0.709, 10.314, 14.449], [0.643, 9.047, 7.642], [0.4, 2.81, 6.405], [0.557, 1.231, 9.937], [2.182, 4.626, 5.946], [4.636, 6.196, 10.972], [1.524, 0.664, 15.568], [7.006, 9.18, 5.232], [5.868, 2.868, 5.921], [1.496, 6.551, 7.715], [10.315, 5.756, 5.886], [3.466, 5.463, 11.844], [6.06, 7.953, 9.342], [8.16, 8.385, 6.065], [0.028, 3.879, 15.706], [-0.113, 0.7, 13.402], [10.125, 0.452, 6.014], [8.85, 5.644, 6.555], [1.778, 2.229, 10.349], [0.329, 9.528, 6.104], [2.341, 8.002, 9.693], [4.987, 1.571, 7.98], [4.164, 4.303, 12.8], [1.792, 9.411, 13.655], [9.874, 1.693, 6.986], [9.833, 1.568, 10.994], [1.029, 10.283, 10.368], [2.157, 7.042, 5.207], [8.99, 9.566, 11.796], [6.043, 6.949, 10.599], [7.153, 5.758, 10.257], [0.59, 7.91, 11.863], [5.635, 9.435, 7.397], [4.702, 1.822, 6.388], [6.578, 3.609, 8.283], [3.113, 8.473, 7.259], [5.22, 3.216, 13.401], [6.02, 9.595, 14.447], [1.97, 3.516, 8.294], [2.567, 3.532, 9.774], [10.328, 1.296, 8.471], [8.047, 4.34, 6.091], [5.452, 2.671, 9.074], [7.188, 3.207, 6.813], [5.518, 9.542, 5.783], [3.3, 1.873, 21.623], [10.3, 0.403, 23.016], [1.494, 7.205, 17.995], [6.796, 1.872, 21.628], [5.045, 4.36, 23.393], [5.051, 6.801, 23.444], [5.004, 0.364, 19.623], [5.052, 9.61, 23.39], [0.105, 0.968, 18.222], [3.861, 9.674, 11.95], [8.522, 0.601, 19.636], [3.399, 9.575, 19.364], [6.232, 9.121, 17.593], [-0.009, 4.458, 19.36], [10.297, 4.4, 21.436], [10.294, 7.124, 21.631], [10.305, 9.652, 21.432], [8.883, 3.236, 19.652], [1.552, 9.607, 23.387], [6.594, 0.058, 16.11], [3.297, 4.401, 21.438], [3.282, 4.359, 19.312], [10.298, 1.875, 21.63], [5.2, 7.325, 17.746], [1.469, 8.722, 19.745], [3.298, 7.122, 21.634], [8.546, 4.36, 23.392], [-0.026, 3.329, 17.363], [6.802, 7.12, 21.625], [1.611, 1.911, 17.213], [8.294, 5.783, 17.035], [1.688, 5.74, 19.371], [1.552, 1.548, 23.44], [3.301, 0.402, 23.015], [4.745, 1.756, 18.217], [8.544, 6.804, 23.451], [4.743, 0.819, 16.334], [10.094, 5.415, 15.646], [7.404, 5.411, 15.194], [3.304, 9.646, 21.433], [6.798, 5.654, 23.02], [8.546, 2.99, 21.918], [4.856, 3.154, 19.711], [1.851, 6.645, 16.169], [3.217, 8.314, 17.837], [7.933, 3.699, 17.079], [6.797, 0.405, 23.019], [8.548, 8.24, 21.916], [8.506, 8.592, 19.73], [1.546, 4.356, 23.392], [8.552, 9.613, 23.384], [5.054, 8.33, 19.771], [8.701, 2.01, 18.106], [1.547, 8.238, 21.916], [-0.0, 8.632, 17.619], [2.86, 0.736, 18.32], [8.594, 10.245, 16.952], [5.046, 1.553, 23.446], [5.047, 2.992, 21.918], [5.051, 8.238, 21.917], [1.542, 6.799, 23.446], [6.798, 9.65, 21.435], [10.293, 5.652, 23.022], [6.846, 9.932, 19.365], [1.572, 3.179, 19.693], [1.549, 2.99, 21.916], [3.295, 5.652, 23.023], [9.916, 6.01, 18.272], [8.546, 1.553, 23.445], [6.799, 4.398, 21.437], [10.078, 9.789, 19.374], [7.45, 1.54, 15.283], [7.993, 3.275, 11.108], [1.588, 3.47, 15.525], [6.744, 1.276, 18.012], [3.839, 0.035, 14.277], [6.795, 7.324, 14.122], [7.518, 3.446, 15.033], [5.266, 3.463, 15.029], [6.807, 6.293, 18.134], [6.123, 10.404, 11.553], [7.879, 1.254, 12.502], [2.395, 4.756, 10.826], [5.012, 6.955, 15.792], [3.609, 5.052, 15.702], [3.27, 3.173, 17.565], [3.971, 5.702, 18.029], [0.676, 6.89, 14.084], [9.52, 3.109, 14.726], [10.221, 9.187, 15.089], [8.427, 7.704, 16.117], [2.153, 9.012, 11.348], [6.424, 7.85, 11.885]]}, "run_times": ["melt and quench of 2 cells with the learned potential PET-MAD, 64 runs (165 atoms): 2,073 to 5,273 s each on 4 vCPUs (AMD EPYC, Intel Xeon).", "r²SCAN relaxation, 128 runs (165 atoms): 131 to 2,076 s each on 16 vCPUs (AMD EPYC, Intel Xeon).", "HSE06 single point, 4 runs (165 atoms): 405 to 463 s each on 16 vCPUs (AMD EPYC)."]}